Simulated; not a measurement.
{"property": "capture of carriers at a defect's level", "host": "Hf₀.₅Zr₀.₅O₂ in hafnia's polar orthorhombic form, with Hf and Zr in alternate (001) planes", "formula": "HfZrO4", "space_group": "Pc", "defect": "C on a site of O next to Sr on a site of Hf", "symbol": "C_O–Sr_Hf", "level": "(0/-1)", "lies_on": "site 2 of O's 4 kinds (2 Hf and 1 Zr at a mean 2.11 Å in the crystal)", "method": "Every value is calculated by DFT, and not measured, in our plane-wave PAW DFT code. Each is under its method's name: the screened hybrid HSE06; DD-r²SCAN, which is r²SCAN with a share of 1/ε∞ = 0.205 of unscreened exact exchange; the middle-range hybrid HISS; or plain r²SCAN, whose gap is too narrow. The cell has 144 sites, on r²SCAN's lattice, with one mean-value k-point and smooth cutoffs centred on 510 eV (HSE06 and HISS) and 540 eV (DD-r²SCAN and r²SCAN). Each charge's start came from a search of many sites, shapes and spins in r²SCAN and HSE06, on an earlier build. HSE06 relaxed those starts. To find two states that a downhill path joins, one charge's structure is then given the other charge and relaxed. Each method relaxed both states at those spins, and followed each along the line through the minima, with closed shells kept unpolarised. Lower electronic states were searched for at both minima's structures, and not at the other points. The points take a looser SCF tolerance than the default, which moved a test's energy by under 0.2 meV. Where the carrier leaves its orbital on the defect, the difference of the two curves is extended as a straight line. Levels have Kumagai and Oba's correction (Phys. Rev. B 89, 195205), and count from that method's own band edges. The ions beyond the cell are added, as a second vibration that a point charge displaces, to the relaxation energies, Huang–Rhys factors, light, barriers and cross-sections. Cross-sections follow Alkauskas, Yan and Van de Walle (Phys. Rev. B 90, 075202), on each method's anharmonic curves. All take HSE06's electron–phonon coupling with the bands within 26 meV of the edge, uncorrected for the cell's charge, and a point charge's Sommerfeld factor at HSE06's harmonic mean mass. That analysis is by our own code. There is no spin–orbit coupling, dispersion term, vibrational entropy or narrowing of the gap by vibrations.", "lab_check": {"result": "This kind missed most of the marks that were set before it was compared with measurements. Only its levels passed. The figures are HSE06's, mostly for Si, Ge and GaN, and no gate oxide or silicon nitride was checked.", "levels": "Passed in HSE06 and DD-r²SCAN, and missed in the other two. 55 of 57 were found, and missed by 0.13 eV on average (10% of the gap), and by up to 0.67. DD-r²SCAN's missed by 0.13, HISS's by 0.18 and r²SCAN's by 0.28. Differences within a host missed by 0.14 eV, which is 90% of their mean size, though those over 0.2 eV had the right sign in 93% of pairs. The only three in oxides (Ga₂O₃ and ZnO) were all about 0.4 eV too shallow (34 to 71% of their depth). HSE06's gaps of GaN and AlN are 8% too narrow, and the other hybrids' 5 to 16% too wide. Oxides' gaps may be further off.", "relaxation_energies": "Missed. 20 were too large by 0.17 eV on average (53% of the measured mean), as an offset and not a factor, and the other hybrids' were larger still. In GaN about 0.07 eV of that comes from how the measured ones are defined. Changes within a host were good to 28%, and those over 0.1 eV had the right sign in 96% of pairs. Ten phonon energies were 37% too low, largely as they leave out the ions beyond the cell.", "light": "Missed. All 16 energies were too low, by 0.45 eV on average (17%; DD-r²SCAN's missed by 12% and HISS's by 11%) and by up to 1.3 in ZnO, though changes over 0.2 eV within a host all had the right sign. Ten widths in GaN were within 11% on average, but their order was unreliable.", "cross_sections": "Missed badly. 30 of 44 got a value. The 16 that release under three times their relaxation energy were off by a median factor of 10, and by up to 10⁵. The other 14 were off by a median factor of about 6,000, and by up to 10¹⁰ or more, nearly all too low, as were all 7 at attractive centres.", "barriers": "Missed. The cross-sections' own had a value for only 11, which missed by 0.02 eV on average, or as much as their size. Of the 16 classical barriers on the curves, 8 were under 0.1 eV, and the rest were 0.12 to 2.3 eV. So a high barrier or a small cross-section here doesn't show that the real capture is slow."}, "known_error": "A random sample, of 69 levels of 25 defects, was repeated in HSE06 in a cell about twice as large, at one k-point. In gaps over 2 eV the levels moved by 0.3% of the gap on average, the relaxation energies by 1.5% of their mean and the barriers by 5% of theirs. In narrower gaps those were 1.3%, 7% and 27%, the last mostly in a few cases. Cross-sections typically moved under twofold, but at worst by over 10⁵ (in Ge). By the later, fuller set of those repeats, about one in nine distances between the minima, and one in seven Huang–Rhys factors, moved by 10% or more. Searching 26 crossings in all coordinates changed their barriers by about 20% of their mean, and lowered 5 by over 0.1 eV. In a small cell, VASP's HSE06 repeated 172 sums of the two relaxation energies to 0.3% of their mean in the wider gaps, and to 0.5% in the narrower. In one more it ended in another electronic state, and was 55% higher. A barrier that rests on an extended curve is rough. Searching 61 defects again, with three times the random moves, found a lower state at 7 of their 183 stable charges (4%).", "definitions": "Q is the mass-weighted distance along the straight line from the higher charge's minimum (x = 0) to the lower's (x = 1). A charge's relaxation energy is its energy at the other's structure above its own minimum. Its phonon energy is from the cell's curvature along Q about that minimum, and its Huang–Rhys factor counts the phonons in its relaxation. A barrier on the curves is the least classical energy at which the two states meet, with the carrier at its band's edge. Tunnelling or a crossing off the line can make a real activation energy far lower, and a repulsive centre's field adds to it. Marcus's is (released − λ)²/4λ, for the mean relaxation energy λ, where the two are within twofold. A capture is inverted if it releases more than the final charge's relaxation energy. Light's energies are vertical ones, between the level and that band's edge. They're given where they lie in the gap and both charges keep the carrier on the defect, and don't show that it glows. A width is at half height, for a Gaussian. It takes one vibration along the line for all those in the cell, and so is narrower than they would give wherever soft and stiff ones both take part. A cross-section is for direct capture by many phonons alone, into one final structure, and is the coefficient over √(3kT/m), with the density-of-states mass. It leaves out capture through excited or hydrogen-like states, other vibrations, Auger capture and light, so a real one can be far larger. The carrier is taken to be in its band, though many oxides trap holes by themselves. A host's atom between the sites, with an empty site beside it, has sometimes just swung aside by about 1 Å, with its bonds whole. A small v is a vacancy.", "notes_with_values_in_HSE06_unless_they_name_another_method": ["In this host HSE06 traps a hole with no defect, about 0.35 eV from its band's edge. So a defect binds one only by as much as its level is deeper than that.", "Some of these results are doubtful; see the notes after them."], "band_gap_eV": {"HSE06": 5.62, "DD-r²SCAN": 6.33, "HISS": 6.49, "r²SCAN": 4.47}, "level_above_valence_band_eV": {"HSE06": 3.08, "DD-r²SCAN": 3.32, "HISS": 3.63, "r²SCAN": 2.18}, "distance_between_the_minima_u½Å": {"HSE06": 3.73, "DD-r²SCAN": 3.65, "HISS": 3.69, "r²SCAN": 3.48}, "longest_move_of_an_atom_Å": {"HSE06": 0.47, "DD-r²SCAN": 0.46, "HISS": 0.48, "r²SCAN": 0.39}, "part_of_each_relaxation_energy_from_ions_beyond_the_cell_eV": 0.29, "states": [{"charge": 0, "net_spin_μB": 0, "structure_in_HSE06": "One Sr lies on a 7-fold site of Hf, with 7 O at 2.34 to 3.12 Å and 1 C at 2.61 Å. One C lies 0.79 Å from a 3-fold site of O, with 1 O at 1.29 Å, 1 Zr at 2.19 Å, 1 Hf at 2.21 Å and 1 Sr at 2.61 Å. Those two atoms are 2.61 Å apart. Of the host's other atoms, these have drawn together: Hf–O from 3.28 to 2.31 Å.", "relaxation_energy_eV": {"HSE06": 1.31, "DD-r²SCAN": 1.36, "HISS": 1.39, "r²SCAN": 1.22}, "phonon_energy_meV": {"HSE06": 25, "DD-r²SCAN": 26, "HISS": 26, "r²SCAN": 26}, "Huang_Rhys_factor": {"HSE06": 45.0, "DD-r²SCAN": 44.0, "HISS": 46.0, "r²SCAN": 39.0}}, {"charge": -1, "net_spin_μB": 1, "structure_in_HSE06": "One Sr lies 0.31 Å from a 7-fold site of Hf, with 7 O at 2.36 to 3.06 Å and 1 C at 2.61 Å. One C lies 0.90 Å from a 3-fold site of O, with 1 O at 1.44 Å, 1 Zr at 2.16 Å, 2 Hf at 2.17 to 2.85 Å and 1 Sr at 2.61 Å. Those two atoms are 2.61 Å apart. Of the host's other atoms, these have drawn together: Hf–O from 3.28 to 2.40 Å.", "relaxation_energy_eV": {"HSE06": 1.36, "DD-r²SCAN": 1.41, "HISS": 1.47, "r²SCAN": 1.28}, "phonon_energy_meV": {"HSE06": 30, "DD-r²SCAN": 31, "HISS": 32, "r²SCAN": 29}, "Huang_Rhys_factor": {"HSE06": 39.0, "DD-r²SCAN": 40.0, "HISS": 41.0, "r²SCAN": 38.0}}], "electron_capture": {"reaction": "C_O–Sr_Hf(0) + e⁻ → C_O–Sr_Hf(-1)", "centre": "neutral", "energy_released_eV": {"HSE06": 2.54, "DD-r²SCAN": 3.01, "HISS": 2.87, "r²SCAN": 2.29}, "barrier_rests_on_an_extended_curve_in": "r²SCAN", "Marcus's_barrier_eV": {"HSE06": 0.27, "DD-r²SCAN": 0.48, "HISS": 0.36, "r²SCAN": 0.21}, "emitted_light_eV": {"HSE06": 1.18, "DD-r²SCAN": 1.6, "HISS": 1.4, "r²SCAN": 1.01}, "its_width_at_0_K_eV": {"HSE06": 0.5, "DD-r²SCAN": 0.52, "HISS": 0.52, "r²SCAN": 0.5}, "absorbed_light_that_frees_the_carrier_eV": {"HSE06": 3.85, "DD-r²SCAN": 4.37, "HISS": 4.26, "r²SCAN": 3.51}, "doubts_on_the_cross_section": "With the coupling at C_O–Sr_Hf(0) instead, HSE06 gives 3.8e-19 cm².", "direct_multiphonon_cross_section_at_300_K_cm²": {"HSE06": 1e-17, "DD-r²SCAN": 2.9e-20, "HISS": 8.5e-19, "r²SCAN": 8.5e-17}, "its_range_among_the_hybrids_in_decades": 2.5, "in_HSE06": {"coupling_eV_per_u½Å": 0.035, "coupling_taken_at": "C_O–Sr_Hf(-1)", "Sommerfeld_factor_at_300_K": 1.0, "coefficient_at_300_K_cm³_per_s": 8.9e-11, "cross_section_cm²": {"150 K": 2.4e-18, "450 K": 4e-17}, "its_activation_energy_near_300_K_eV": 0.08}}, "hole_capture": {"reaction": "C_O–Sr_Hf(-1) + h⁺ → C_O–Sr_Hf(0)", "centre": "attractive", "energy_released_eV": {"HSE06": 3.08, "DD-r²SCAN": 3.32, "HISS": 3.63, "r²SCAN": 2.18}, "Marcus's_barrier_eV": {"HSE06": 0.57, "DD-r²SCAN": 0.68, "HISS": 0.84, "r²SCAN": 0.17}, "emitted_light_eV": {"HSE06": 1.76, "DD-r²SCAN": 1.96, "HISS": 2.23, "r²SCAN": 0.96}, "its_width_at_0_K_eV": {"HSE06": 0.51, "DD-r²SCAN": 0.52, "HISS": 0.53, "r²SCAN": 0.49}, "absorbed_light_that_frees_the_carrier_eV": {"HSE06": 4.44, "DD-r²SCAN": 4.73, "HISS": 5.09, "r²SCAN": 3.46}, "doubts_on_the_cross_section": "An attractive centre often captures much faster through its hydrogen-like states.", "direct_multiphonon_cross_section_at_300_K_cm²": {"HSE06": 1.5e-21, "DD-r²SCAN": 6.5e-23, "HISS": "under 1e-24", "r²SCAN": 1.3e-16}, "in_HSE06": {"coupling_eV_per_u½Å": 0.012, "coupling_taken_at": "C_O–Sr_Hf(0)", "Sommerfeld_factor_at_300_K": 9.0, "coefficient_at_300_K_cm³_per_s": 1.1e-14, "cross_section_cm²": {"150 K": 2.4e-22, "450 K": 1.3e-20}, "its_activation_energy_near_300_K_eV": 0.11}}, "agreement_between_methods": {"the_level_lies": {"in the gap's upper half": "HSE06, DD-r²SCAN and HISS", "in the gap's lower half": "r²SCAN"}, "the_lower_barrier_on_the_curves_is": {"the electron's": "HSE06, DD-r²SCAN and HISS", "neither, within 0.05 eV or both too high": "r²SCAN"}, "the_electron's_capture_is": {"inverted": "HSE06, DD-r²SCAN, HISS and r²SCAN"}, "the_hole's_capture_is": {"inverted": "HSE06, DD-r²SCAN, HISS and r²SCAN"}, "range_of_λ_among_the_hybrids_as_percent_of_its_mean": 7}, "atoms_in_HSE06": {"orbital_that_takes_the_carrier": "By Löwdin's projections at x = 0.5 and one k-point, which can make like atoms differ, it has 60% on C1 (mostly p) and 12% on O1 (mostly p), and 2% on the half of the atoms that is furthest from the defect.", "bonds_and_near_distances_that_change_most_Å_from_0_to_-1": ["O1–Hf2 2.810 → 2.280", "Hf2–C1 3.175 → 2.853", "Hf1–O1 2.305 → 2.589", "Hf3–O8 2.473 → 2.279", "O1–C1 1.293 → 1.442", "Zr2–O1 2.411 → 2.286"], "columns": "atom | place at x = 0, in Å from the defect's middle | move to x = 1, in Å | moments at x = 0 and 1, in μB | Bader charges likewise", "nearest_atoms": ["O1 | -1.09 2.21 -0.82 | 0.27 0.39 0.03 | 0.00 0.10 | -1.31 -1.28", "Zr1 | 0.46 1.44 -2.35 | -0.03 0.01 0.06 | 0.00 0.03 | 2.59 2.58", "Hf1 | -2.35 1.21 0.83 | 0.01 0.00 -0.05 | 0.00 0.06 | 2.65 2.64", "O2 | -0.87 -2.36 1.81 | 0.00 0.02 -0.01 | 0.00 0.00 | -1.37 -1.37", "O3 | 2.49 -0.08 -0.49 | 0.05 -0.05 0.05 | 0.00 0.00 | -1.37 -1.36", "O4 | 1.27 -0.19 2.54 | -0.02 -0.01 0.03 | 0.00 0.00 | -1.34 -1.34", "O5 | -1.04 -2.39 -0.93 | 0.00 0.01 0.00 | 0.00 0.00 | -1.37 -1.38", "O7 | 1.95 -2.68 1.80 | -0.01 0.01 -0.01 | 0.00 0.00 | -1.37 -1.37", "O9 | -2.79 -0.32 -0.36 | -0.04 -0.05 0.04 | 0.00 0.02 | -1.36 -1.37", "O10 | -1.36 0.38 -2.88 | -0.03 0.02 0.00 | 0.00 0.02 | -1.36 -1.37", "Hf2 | 0.73 3.84 0.57 | -0.04 -0.10 -0.09 | 0.00 0.04 | 2.76 2.77", "Zr2 | -2.37 3.82 -2.08 | 0.05 -0.04 0.03 | 0.00 0.01 | 2.73 2.74", "Hf3 | 3.34 1.42 0.45 | 0.00 0.03 -0.03 | 0.00 0.01 | 2.75 2.75"]}, "curves_in_HSE06": {"columns": "x | Q in u½Å | the cell's energy in eV above its own minimum, of C_O–Sr_Hf(0) | of C_O–Sr_Hf(-1). Brackets mark a point that the curve leaves out, as one charge's electrons are changing their state there or before it, and a dash one that wasn't obtained.", "points": ["-1.51 | -5.64 | 2.615 | –", "-1.12 | -4.19 | 1.408 | (3.855)", "-0.75 | -2.79 | 0.610 | 2.802", "0.00 | 0.00 | 0.000 | 1.077", "0.25 | 0.93 | 0.063 | 0.648", "0.50 | 1.87 | 0.251 | 0.311", "0.75 | 2.80 | 0.567 | 0.085", "1.00 | 3.73 | 1.026 | 0.000", "1.33 | 4.96 | 1.909 | 0.186", "1.58 | 5.88 | 2.858 | 0.643", "1.81 | 6.77 | 4.089 | 1.448", "2.03 | 7.60 | 5.633 | 2.655"]}, "host_crystal": {"primitive_cell_Å": ["0.0000 5.0511 0.0000", "-0.0077 0.0000 5.0781", "5.2654 0.0000 -0.0080"], "supercell_matrix": [[-2, 1, -1], [1, -2, -1], [-1, -2, 1]], "nearest_image_Å": 12.5, "means_over_directions_in_r²SCAN": {"optical_permittivity": 4.88, "static_permittivity": 23.6, "mean_longitudinal_optical_phonon_meV": 83}, "masses_of_one_band_and_valley_in_HSE06": {"electron": {"density_of_states": 1.8, "harmonic_mean": 1.8}, "hole": {"density_of_states": 2.5, "harmonic_mean": 1.7}}}, "notes_on_the_results": {"notes_with_values_in_HSE06_unless_they_name_another_method": ["This C_O–Sr_Hf(0) lies 0.34 eV above the lowest that was found at that charge, which lies on site 1 of O's 4 kinds (1 Hf and 2 Zr at a mean 2.11 Å in the crystal). The level between the two charges' lowest states, which needs a change of site, is at 3.42 eV from the valence band's edge.", "At the other charge's structure C_O–Sr_Hf(0) has a lower electronic state than the one whose values are given: by 0.13 eV in DD-r²SCAN (net spin 0 μB), 0.07 eV in HISS (net spin 0 μB) and 0.09 eV in r²SCAN (net spin 0 μB)."]}, "run_times": ["HSE06 relaxation and search for lower electronic states in our DFT code, 4 runs (144 atoms): 28 to 50 s each on one H100.", "HSE06 in our DFT code: both charges' relaxations, the points of both curves, and the searches for lower electronic states (144 atoms): 235 s on one H100.", "HSE06 relaxation of the perfect supercell, and band edges in the primitive cell, in our DFT code (144 atoms): 24 s on one H200.", "HSE06 electron–phonon couplings with the band edges in our DFT code (144 atoms): 167 s on one H100.", "DD-r²SCAN in our DFT code: both charges' relaxations, the points of both curves, and the searches for lower electronic states (144 atoms): 286 s on one H100.", "DD-r²SCAN relaxation of the perfect supercell, and band edges in the primitive cell, in our DFT code (144 atoms): 24 s on one H200.", "HISS in our DFT code: both charges' relaxations, the points of both curves, and the searches for lower electronic states (144 atoms): 324 s on one H100.", "HISS relaxation of the perfect supercell, and band edges in the primitive cell, in our DFT code (144 atoms): 34 s on one H200.", "r²SCAN in our DFT code: both charges' relaxations, the points of both curves, and the searches for lower electronic states (144 atoms): 1,148 s on 32 vCPUs (Intel Xeon 6975P-C).", "r²SCAN relaxation of the perfect supercell, and band edges in the primitive cell, in our DFT code (144 atoms): 17 s on 32 vCPUs (AMD EPYC)."]}